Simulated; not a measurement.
{"formula": "AgMnOSe", "space_group": "P4/nmm", "property": "band gap", "method": {"name": "HSE06, without phonons or spin–orbit coupling", "program": "dft", "known_error": "In our tests HSE06 left no gap in two magnets that are measured to have one of about 1 eV or more."}, "notes": ["The calculation keeps the crystal's symmetry, so it could miss a gap that needs orbitals or charges to order, or atoms to pair.", "The remaining notes are on the crystal's structure and ground state.", "Without a U, r²SCAN can turn an insulating sulfide or selenide with moments into a metal, as r²SCAN did GaV₄S₈ in our tests, though most such metals had no gap in HSE06 either.", "r²SCAN can give a metal moments that are too large, or that the real one lacks, and can choose the wrong order."], "values": {"band_gap_eV": 0.0}, "structure": {"origin_choice": 2, "cell": {"a": 3.983, "c": 9.545}, "sites": [["Ag", "2a", 0.75, 0.25, 0], ["Mn", "2c", 0.25, 0.25, 0.4551], ["O", "2b", 0.75, 0.25, 0.5], ["Se", "2c", 0.25, 0.25, 0.1873]], "relaxed_in": "r²SCAN", "starting_structure": "a calculated one from the Open Quantum Materials Database"}, "ground_state": {"method": "r²SCAN", "program": "dft", "energy_above_hull_meV_per_atom": 150, "band_gap_eV": 0.0, "magnetic_order": "antiferromagnetic"}, "run_times": {"this_property": ["HSE06 single point with band energies (8 atoms, 147 k-points, bands at 5 k-points, spin-polarised): 3.7 min on 16 vCPUs (AMD EPYC).", "PBEsol+U single point, 2 runs (8 atoms, 16 k-points, spin-polarised): 7 to 9 s each on 4 vCPUs (AMD EPYC).", "PBEsol+U search for the lowest filling of the orbitals (8 atoms, 16 k-points, spin-polarised, light settings): 13 s on 4 vCPUs (AMD EPYC).", "HSE06 single point with band energies (8 atoms, 147 k-points, bands at 5 k-points, spin-polarised): 80 s on 16 vCPUs (AMD EPYC).", "Together these used 82 vCPU-minutes."]}}